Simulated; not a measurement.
{"formula": "ScRhGa4", "space_group": "Cmcm", "property": "relaxed structure and formation energy", "method": {"name": "r²SCAN", "program": "dft", "known_error": "On alloys and other crystals with few anions or none in our tests, it missed measured formation enthalpies by 0.05 eV per atom and volumes by 1.5% on average. Its competing phases and elements may have used any of our builds. Put on one zero, their energies agreed within 0.13 meV per atom in nine of ten, but about one magnetic run in fifty ended in another state."}, "notes": ["A learned potential took the relaxation's first steps, and DFT finished it. No distortion of lower symmetry was looked for, except any that an order of spins or orbitals brings, so the crystal may be unstable against one.", "The hull is built from a list of measured and predicted phases of these elements, in the same method. Most of those were relaxed by a learned potential and then loosely by DFT, which in a few left the potential's cell as it was.", "In our tests the cohesive energies of 22 transition metals missed by 0.4 eV per atom on average, and a compound carries its elements' errors in proportion.", "The states at the Fermi level are averaged over about 0.1 eV.", "A label such as Ga1 counts that element's sites, in the structure's order.", "The formation energy is relative to hcp Sc (ferromagnetic in r²SCAN, unlike the real metal; the moments lower that metal by about 40 meV per Sc atom), fcc Rh and α-Ga.", "Our list of phases has no other structure of this formula, so none was compared."], "structure": {"cell": {"a": 4.134, "b": 15.051, "c": 6.459}, "sites": [["Sc", "4c", 0, 0.3729, 0.25], ["Rh", "4c", 0, 0.7193, 0.25], ["Ga", "4a", 0, 0, 0], ["Ga", "4c", 0, 0.5581, 0.25], ["Ga", "8f", 0, 0.1773, 0.0453]], "relaxed_in": "r²SCAN", "before_relaxation": {"source": "a guess, made by putting other elements into a known structure and scaling its cell", "space_group": "Cmcm", "cell": {"a": 4.122, "b": 15.275, "c": 6.557}, "sites": [["Sc", "4c", 0, 0.3736, 0.25], ["Rh", "4c", 0, 0.7218, 0.25], ["Ga", "4a", 0, 0, 0], ["Ga", "4c", 0, 0.5654, 0.25], ["Ga", "8f", 0, 0.184, 0.0467]]}}, "values": {"formation_energy_eV_per_atom": -0.585, "energy_above_hull_meV_per_atom": 73, "cohesive_energy_eV_per_atom": 4.06, "band_gap_eV": 0.0, "states_at_fermi_level_per_eV_per_atom": 0.29, "unenhanced_sommerfeld_coefficient_mJ_per_K2_per_mol_of_atoms": 0.69, "density_g_per_cm3": 7.05, "volume_Å3_per_atom": 16.74, "magnetic_order": "none", "dimensions_of_bonding": 3, "is_polar": false, "nearest_neighbours_Å": {"Rh–Ga": 2.43, "Ga–Ga": 2.64, "Sc–Ga": 2.79}, "neighbours": {"Sc": "13 Ga at 2.79 to 3.39 Å and 2 Rh at 3.10 Å", "Rh": "7 Ga (1 at 2.43, 2 at 2.46 and 4 at 2.53 Å) and 2 Sc at 3.10 Å", "Ga1": "8 Ga (2 at 2.69, 4 at 2.76 and 2 at 3.23 Å) and 4 Sc at 3.25 Å", "Ga2": "1 Rh at 2.43 Å, 8 Ga (4 at 2.76 and 4 at 3.04 Å) and 3 Sc (1 at 2.79 and 2 at 3.39 Å)", "Ga3": "3 Rh (1 at 2.46 and 2 at 2.53 Å), 6 Ga (2 at 2.64 to 2.69 and 4 at 3.04 to 3.07 Å) and 3 Sc (2 at 2.91 and 1 at 3.23 Å)"}, "shortest_distances_of_other_pairs_Å": {"Rh–Rh": 3.94}, "lowest_mixture_of_other_formulas": [{"formula": "ScRhGa5", "space_group": "P4/mmm", "share_of_atoms": 0.486, "formation_energy_eV_per_atom": -0.584, "structure_is_by_analogy": true}, {"formula": "Sc2Rh3Ga9", "space_group": "C2/c", "share_of_atoms": 0.389, "formation_energy_eV_per_atom": -0.7, "structure_is_from": "Alexandria"}, {"formula": "Sc3RhGa5", "space_group": "P-62m", "share_of_atoms": 0.125, "formation_energy_eV_per_atom": -0.812, "structure_is_by_analogy": true}], "energy_above_that_mixture_meV_per_atom": 73}, "notes_on_the_results": {"notes": ["No lower state came from starting with parallel or opposed spins."]}, "run_times": {"relaxation_and_ground_state": ["The learned potential PET-MAD, first guess at the structure, which DFT may not use (12 atoms): 17 s on 4 vCPUs (AMD EPYC).", "r²SCAN single point, 8 runs (12 atoms): from 19 s (200 k-points, light settings) to 58 s (162 k-points, spin-polarised, light settings) on 4 vCPUs (Intel Xeon), summing to 4.0 min.", "r²SCAN single point, 5 runs: from 8 s (12 atoms, 480 k-points) to 44 s (24 atoms, 96 k-points, spin-polarised, light settings) on 16 vCPUs, summing to 1.9 min.", "r²SCAN relaxation, 2 runs (12 atoms): 12 s (480 k-points, 4 steps) and 14 s (200 k-points, 6 steps) on 16 vCPUs.", "r²SCAN single point with band energies (12 atoms, 240 k-points, bands at 217 k-points): 15 s on 16 vCPUs (Intel Xeon).", "Together these used 59 vCPU-minutes."]}}